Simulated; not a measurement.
{"series": "On fluorides and fluorinated surfaces, Al(CH₃)₃ hands one CH₃ to a metal atom that has 1 already, and leaves with one of the surface's halogen atoms", "what_changes": "the surface", "about": "These values are gathered from the members' own records, and the series may have further members that aren't given here. A pair of members is compared in the methods that have both. The methods disagree on it if two put it in opposite orders, each by more than any stated margin, and it's otherwise too close to tell if one is within that margin. Signs are counted likewise. A percentage is null where the mean size is within the margin. Agreement between methods doesn't show that they're right.", "quantities": [{"quantity": "the barrier from the lowest earlier minimum on the surface to the saddle, in eV", "methods_and_checks": ["A model of a step in thermal atomic layer etching. Materials and reagents are varied systematically, so this pair needn't be a known or workable etch. A star marks what is bound to the surface. Each gas is the one written molecule, though some would condense or form dimers, as those of Al and Ga do strongly. Plane-wave PAW DFT on slabs in the DFT code, with no zero-point terms. A learned potential proposed the structures, r²SCAN+rVV10 converged them, and any other method is a single point on those. This sort missed our check against the temperatures at which chlorosilanes begin to exchange Cl for F on fluoride powders, which tests only an order. Over 14 cases, the path's highest point over the free reagent in r²SCAN+rVV10 put 16 of 22 like pairs (73%) in the measured order, where the mark was 75% and chance gives 50%. No other reagent or sort of surface was tested. Si(CH₃)₄, which doesn't react, lay above SiCl₄ on 5 of the 5 fluorides that have both values, where the mark was 5 of 6. No single step's measured barrier was found. RPBE has no dispersion term, so can put a state that dispersion binds, as it does a large adsorbed molecule, far too high. The methods' agreement is therefore also counted without it. A search with twice the effort and another seed led DFT to a highest saddle or a product over 0.1 eV lower in 8 of 28 repeated cases (by up to 1.19 eV), and to another sort of outcome in 3. On bare oxides alone, it found a lower one in 4 of 7. "], "members": [{"member": "GaF₃(01-12) at its fivefold site", "note": "No reliable value was found."}, {"member": "HfF₄(100)", "note": "No reliable value was found."}, {"member": "LaF₃(0001)", "note": "F* + Al(CH₃)₃ → CH₃* + AlF(CH₃)₂. Al goes to a bridging F that isn't bonded to that La atom. The Al–F bond is already made at the path's start, and its forming may have a barrier. In r²SCAN+rVV10 this path's own products lie 0.7 eV above the saddle. Once the gas had left, the ligand moved to another atom.", "r²SCAN+rVV10": 1.67, "HSE06-D3(BJ)": 1.69, "rev-vdW-DF2": 1.59, "RPBE": 1.56, "ωB97M-V": 1.69}, {"member": "MgF₂(110)", "note": "F* + Al(CH₃)₃ → CH₃* + AlF(CH₃)₂. Al goes to a bridging F that isn't bonded to that Mg atom. Its starting surface may be metastable. The path rises with no saddle."}, {"member": "ScF₃(100) at its fivefold site", "note": "F* + Al(CH₃)₃ → CH₃* + AlF(CH₃)₂. Al goes to a bridging F of the same Sc atom. In r²SCAN+rVV10 this path's own products lie 1.8 eV above the saddle. No path was converged up to one of its minima, so a higher saddle may lie there. In r²SCAN+rVV10 another proposed path, which wasn't followed, has a saddle 0.2 eV lower. Its starting surface may be metastable. Its path's highest saddle is another motion's."}, {"member": "ZnF₂(110)", "note": "F* + Al(CH₃)₃ → CH₃* + AlF(CH₃)₂. Al goes to a bridging F that isn't bonded to that Zn atom. The path also pulls the metal atom from its site. The Al–F bond is already made at the path's start, and its forming may have a barrier. The path starts with the metal atom's site already opened, whose barrier is unknown. In r²SCAN+rVV10 this path's own products lie 1.0 eV above the saddle. No path was converged up to one of its minima, so a higher saddle may lie there. Its own record lists a doubt. It counts from the gas bound at another site.", "r²SCAN+rVV10": 1.07, "HSE06-D3(BJ)": 0.93, "rev-vdW-DF2": 0.79, "RPBE": 0.36, "ωB97M-V": 0.95}, {"member": "fluorinated bixbyite In₂O₃(111), with 3.4 F per nm²", "note": "F* + Al(CH₃)₃ → CH₃* + AlF(CH₃)₂. Al goes to a bridging F of the same In atom. The Al–F bond is already made at the path's start, and its forming may have a barrier. The barrier counts from a state in which one of the gas's ligands is also bonded to another metal atom than the reacting one, and so includes its release from there. In r²SCAN+rVV10 this path's own products lie 0.3 eV above the saddle. No path was converged up to one of its minima, so a higher saddle may lie there. Other bonds have also changed by the path's end. Another bond has changed by its saddle, so its barrier may be partly another reaction's. Its starting surface may be metastable. Other bonds changed too, so its value isn't this step's."}, {"member": "fluorinated monoclinic HfO₂(-111), with 18.3 F per nm²", "note": "F* + Al(CH₃)₃ → CH₃* + AlF(CH₃)₂. Al goes to a terminal F that isn't bonded to that Hf atom. The path also pulls the metal atom from its site. The Al–F bond is already made at the path's start, and its forming may have a barrier. In r²SCAN+rVV10 this path's own products lie 1.1 eV above the saddle. Its own record lists a doubt.", "r²SCAN+rVV10": 0.83, "HSE06-D3(BJ)": 0.81, "rev-vdW-DF2": 0.72, "RPBE": 0.72, "ωB97M-V": 0.9}, {"member": "fluorinated wurtzite ZnO(10-10), with 11.9 F per nm²", "note": "F* + Al(CH₃)₃ → CH₃* + AlF(CH₃)₂. Al goes to a bridging F of the same Zn atom. The Al–F bond is already made at the path's start, and its forming may have a barrier. In r²SCAN+rVV10 this path's own products lie 0.5 eV above the saddle. It's on the prepared surface, which can rebuild to a lower form. Its starting surface lies 0.2 eV above its lowest form. Before this step the metal atom has already moved 4.5 Å from its site. Its own record lists a doubt. It counts from the gas bound at another site.", "r²SCAN+rVV10": 1.02, "HSE06-D3(BJ)": 1.04, "rev-vdW-DF2": 0.9, "RPBE": 1.01}, {"member": "fluorinated α-Al₂O₃(0001), with 10.2 F per nm²", "note": "F* + Al(CH₃)₃ → CH₃* + AlF(CH₃)₂. Al goes to a terminal F that isn't bonded to that Al atom. The Al–F bond is already made at the path's start, and its forming may have a barrier. In r²SCAN+rVV10 this path's own products lie 0.2 eV above the saddle. Once the gas had left, the ligand moved to another atom. Only a part of the step has a saddle."}, {"member": "fluorinated α-Al₂O₃(0001), with 15.3 F per nm²", "note": "F* + Al(CH₃)₃ → CH₃* + AlF(CH₃)₂. Al goes to a bridging F that isn't bonded to that Al atom. The path also pulls the metal atom from its site. In r²SCAN+rVV10 this path's own products lie 1.2 eV above the saddle. Other bonds have also changed by the path's end. Its path ends far above the lowest product."}, {"member": "fluorinated β-Ga₂O₃(010), with 11.6 F per nm²", "note": "F* + Al(CH₃)₃ → CH₃* + AlF(CH₃)₂. Al goes to a bridging F of the same Ga atom. It's on the prepared surface, which can rebuild to a lower form. No path was found."}, {"member": "α-AlF₃(01-12) at its fivefold site", "note": "No reliable value was found."}, {"member": "α-AlF₃(01-12) at its sixfold site", "note": "F* + Al(CH₃)₃ → CH₃* + AlF(CH₃)₂. Al goes to a terminal F that isn't bonded to that Al atom. Once the gas had left, the ligand moved to another atom. No saddle was found on its path, and the barrier is unknown."}, {"member": "α-AlF₃(01-12) with one added AlF₃ unit", "note": "F* + Al(CH₃)₃ → CH₃* + AlF(CH₃)₂. Al goes to a bridging F of the same Al atom. The barrier counts from a state in which one of the gas's ligands is also bonded to another metal atom than the reacting one, and so includes its release from there. In r²SCAN+rVV10 this path's own products lie 0.5 eV above the saddle. Its own record lists a doubt. It counts from the gas bound at another site.", "r²SCAN+rVV10": 1.76, "HSE06-D3(BJ)": 1.64, "rev-vdW-DF2": 1.48, "RPBE": 1.04, "ωB97M-V": 1.68}, {"member": "β-ZrF₄(100)", "note": "No reliable value was found."}, {"member": "β-ZrF₄(100) with one added ZrF₄ unit", "note": "F* + Al(CH₃)₃ → CH₃* + AlF(CH₃)₂. Al goes to a terminal F of the same Zr atom. The Al–F bond is already made at the path's start, and its forming may have a barrier. In r²SCAN+rVV10 this path's own products lie 1.1 eV above the saddle. Its own record lists a doubt. Its saddle is very loose, or another motion's.", "r²SCAN+rVV10": 0.63, "HSE06-D3(BJ)": 0.61, "rev-vdW-DF2": 0.54, "RPBE": 0.47, "ωB97M-V": 0.56}], "agreement": {"margin": 0.03, "all methods but RPBE": {"on_each_member's_sign": {"agree": 6, "disagree": 0}, "on_each_pair's_order": {"agree": 13, "disagree": 2}}, "all methods": {"on_each_member's_sign": {"agree": 6, "disagree": 0}, "on_each_pair's_order": {"agree": 10, "disagree": 4, "too_close_to_tell": 1}}, "HSE06-D3(BJ) against r²SCAN+rVV10": {"on_each_member's_sign": {"agree": 6, "disagree": 0}, "on_each_pair's_order": {"agree": 13, "disagree": 2}, "mean_difference": -0.0433, "mean_absolute_difference_as_percent_of_the_mean_size": 4.9, "mean_absolute_difference_in_changes_between_members_as_percent_of_their_mean_size": 14.8}, "rev-vdW-DF2 against r²SCAN+rVV10": {"on_each_member's_sign": {"agree": 6, "disagree": 0}, "on_each_pair's_order": {"agree": 13, "disagree": 2}, "mean_difference": -0.16, "mean_absolute_difference_as_percent_of_the_mean_size": 13.8, "mean_absolute_difference_in_changes_between_members_as_percent_of_their_mean_size": 19.2}, "ωB97M-V against r²SCAN+rVV10": {"on_each_member's_sign": {"agree": 5, "disagree": 0}, "on_each_pair's_order": {"agree": 9, "disagree": 0, "too_close_to_tell": 1}, "mean_difference": -0.036, "mean_absolute_difference_as_percent_of_the_mean_size": 6.0, "mean_absolute_difference_in_changes_between_members_as_percent_of_their_mean_size": 15.5}, "RPBE against r²SCAN+rVV10": {"on_each_member's_sign": {"agree": 6, "disagree": 0}, "on_each_pair's_order": {"agree": 10, "disagree": 4, "too_close_to_tell": 1}, "mean_difference": -0.303, "mean_absolute_difference_as_percent_of_the_mean_size": 26.1, "mean_absolute_difference_in_changes_between_members_as_percent_of_their_mean_size": 65.7}}}, {"quantity": "the largest rise on the whole way from the reactants to the products, any desorption included, in eV", "methods_and_checks": ["A model of a step in thermal atomic layer etching. Materials and reagents are varied systematically, so this pair needn't be a known or workable etch. A star marks what is bound to the surface. Each gas is the one written molecule, though some would condense or form dimers, as those of Al and Ga do strongly. Plane-wave PAW DFT on slabs in the DFT code, with no zero-point terms. A learned potential proposed the structures, r²SCAN+rVV10 converged them, and any other method is a single point on those. This sort missed our check against the temperatures at which chlorosilanes begin to exchange Cl for F on fluoride powders, which tests only an order. Over 14 cases, the path's highest point over the free reagent in r²SCAN+rVV10 put 16 of 22 like pairs (73%) in the measured order, where the mark was 75% and chance gives 50%. No other reagent or sort of surface was tested. Si(CH₃)₄, which doesn't react, lay above SiCl₄ on 5 of the 5 fluorides that have both values, where the mark was 5 of 6. No single step's measured barrier was found. RPBE has no dispersion term, so can put a state that dispersion binds, as it does a large adsorbed molecule, far too high. The methods' agreement is therefore also counted without it. A search with twice the effort and another seed led DFT to a highest saddle or a product over 0.1 eV lower in 8 of 28 repeated cases (by up to 1.19 eV), and to another sort of outcome in 3. On bare oxides alone, it found a lower one in 4 of 7. "], "members": [{"member": "GaF₃(01-12) at its fivefold site", "note": "F* + Al(CH₃)₃ → CH₃* + AlF(CH₃)₂. Al goes to a terminal F that isn't bonded to that Ga atom. The path also pulls the metal atom from its site. The Al–F bond is already made at the path's start, and its forming may have a barrier. Its starting surface may be metastable. Its path ends far above the lowest product."}, {"member": "HfF₄(100)", "note": "F* + Al(CH₃)₃ → CH₃* + AlF(CH₃)₂. Al goes to a terminal F that isn't bonded to that Hf atom. The Al–F bond is already made at the path's start, and its forming may have a barrier. In r²SCAN+rVV10 this path's own products lie 1.4 eV above the saddle. No path was converged up to one of its minima, so a higher saddle may lie there. Its path ends far above the lowest product."}, {"member": "LaF₃(0001)", "note": "F* + Al(CH₃)₃ → CH₃* + AlF(CH₃)₂. Al goes to a bridging F that isn't bonded to that La atom. The Al–F bond is already made at the path's start, and its forming may have a barrier. In r²SCAN+rVV10 this path's own products lie 0.7 eV above the saddle. Once the gas had left, the ligand moved to another atom.", "r²SCAN+rVV10": 2.37, "HSE06-D3(BJ)": 2.38, "rev-vdW-DF2": 2.01, "RPBE": 1.56, "ωB97M-V": 2.33}, {"member": "MgF₂(110)", "note": "F* + Al(CH₃)₃ → CH₃* + AlF(CH₃)₂. Al goes to a bridging F that isn't bonded to that Mg atom. Its starting surface may be metastable. Its path ends far above the lowest product."}, {"member": "ScF₃(100) at its fivefold site", "note": "F* + Al(CH₃)₃ → CH₃* + AlF(CH₃)₂. Al goes to a bridging F of the same Sc atom. In r²SCAN+rVV10 this path's own products lie 1.8 eV above the saddle. No path was converged up to one of its minima, so a higher saddle may lie there. In r²SCAN+rVV10 another proposed path, which wasn't followed, has a saddle 0.2 eV lower. Its starting surface may be metastable. Its path ends far above the lowest product."}, {"member": "ZnF₂(110)", "note": "F* + Al(CH₃)₃ → CH₃* + AlF(CH₃)₂. Al goes to a bridging F that isn't bonded to that Zn atom. The path also pulls the metal atom from its site. The Al–F bond is already made at the path's start, and its forming may have a barrier. The path starts with the metal atom's site already opened, whose barrier is unknown. In r²SCAN+rVV10 this path's own products lie 1.0 eV above the saddle. No path was converged up to one of its minima, so a higher saddle may lie there. Its path ends far above the lowest product."}, {"member": "fluorinated bixbyite In₂O₃(111), with 3.4 F per nm²", "note": "F* + Al(CH₃)₃ → CH₃* + AlF(CH₃)₂. Al goes to a bridging F of the same In atom. The Al–F bond is already made at the path's start, and its forming may have a barrier. The barrier counts from a state in which one of the gas's ligands is also bonded to another metal atom than the reacting one, and so includes its release from there. In r²SCAN+rVV10 this path's own products lie 0.3 eV above the saddle. No path was converged up to one of its minima, so a higher saddle may lie there. Other bonds have also changed by the path's end. Another bond has changed by its saddle, so its barrier may be partly another reaction's. Its starting surface may be metastable. Other bonds changed too, so its value isn't this step's."}, {"member": "fluorinated monoclinic HfO₂(-111), with 18.3 F per nm²", "note": "F* + Al(CH₃)₃ → CH₃* + AlF(CH₃)₂. Al goes to a terminal F that isn't bonded to that Hf atom. The path also pulls the metal atom from its site. The Al–F bond is already made at the path's start, and its forming may have a barrier. In r²SCAN+rVV10 this path's own products lie 1.1 eV above the saddle. Its path ends far above the lowest product."}, {"member": "fluorinated wurtzite ZnO(10-10), with 11.9 F per nm²", "note": "F* + Al(CH₃)₃ → CH₃* + AlF(CH₃)₂. Al goes to a bridging F of the same Zn atom. The Al–F bond is already made at the path's start, and its forming may have a barrier. In r²SCAN+rVV10 this path's own products lie 0.5 eV above the saddle. It's on the prepared surface, which can rebuild to a lower form. Before this step the metal atom has already moved 4.5 Å from its site. Its rise runs up to a product that has a lower form."}, {"member": "fluorinated α-Al₂O₃(0001), with 10.2 F per nm²", "note": "F* + Al(CH₃)₃ → CH₃* + AlF(CH₃)₂. Al goes to a terminal F that isn't bonded to that Al atom. The Al–F bond is already made at the path's start, and its forming may have a barrier. In r²SCAN+rVV10 this path's own products lie 0.2 eV above the saddle. Once the gas had left, the ligand moved to another atom. Only a part of the step has a saddle, so this path may rise further. In r²SCAN+rVV10 it is the leaving molecule's desorption (with any later settling of the surface), after the exchange, from the most strongly bound state that a separate search found, into which no path was calculated. Along the path alone it's 1.01 eV. Its own record lists a doubt.", "r²SCAN+rVV10": 1.96, "HSE06-D3(BJ)": 1.91, "rev-vdW-DF2": 1.67, "RPBE": 1.18, "ωB97M-V": 1.9}, {"member": "fluorinated α-Al₂O₃(0001), with 15.3 F per nm²", "note": "F* + Al(CH₃)₃ → CH₃* + AlF(CH₃)₂. Al goes to a bridging F that isn't bonded to that Al atom. The path also pulls the metal atom from its site. In r²SCAN+rVV10 this path's own products lie 1.2 eV above the saddle. Other bonds have also changed by the path's end. Its path ends far above the lowest product."}, {"member": "fluorinated β-Ga₂O₃(010), with 11.6 F per nm²", "note": "F* + Al(CH₃)₃ → CH₃* + AlF(CH₃)₂. Al goes to a bridging F of the same Ga atom. It's on the prepared surface, which can rebuild to a lower form. No path was found."}, {"member": "α-AlF₃(01-12) at its fivefold site", "note": "No reliable value was found."}, {"member": "α-AlF₃(01-12) at its sixfold site", "note": "F* + Al(CH₃)₃ → CH₃* + AlF(CH₃)₂. Al goes to a terminal F that isn't bonded to that Al atom. Once the gas had left, the ligand moved to another atom. No saddle was found on its path, and the barrier is unknown."}, {"member": "α-AlF₃(01-12) with one added AlF₃ unit", "note": "F* + Al(CH₃)₃ → CH₃* + AlF(CH₃)₂. Al goes to a bridging F of the same Al atom. The barrier counts from a state in which one of the gas's ligands is also bonded to another metal atom than the reacting one, and so includes its release from there. In r²SCAN+rVV10 this path's own products lie 0.5 eV above the saddle. Its own record lists a doubt.", "r²SCAN+rVV10": 2.99, "HSE06-D3(BJ)": 2.84, "rev-vdW-DF2": 2.6, "RPBE": 1.65, "ωB97M-V": 2.89}, {"member": "β-ZrF₄(100)", "note": "F* + Al(CH₃)₃ → CH₃* + AlF(CH₃)₂. Al goes to a bridging F of the same Zr atom. In r²SCAN+rVV10 this path's own products lie 1.5 eV above the saddle. Its path ends far above the lowest product."}, {"member": "β-ZrF₄(100) with one added ZrF₄ unit", "note": "F* + Al(CH₃)₃ → CH₃* + AlF(CH₃)₂. Al goes to a terminal F of the same Zr atom. The Al–F bond is already made at the path's start, and its forming may have a barrier. In r²SCAN+rVV10 this path's own products lie 1.1 eV above the saddle. In r²SCAN+rVV10 it is the leaving molecule's desorption (with any later settling of the surface), after the exchange, from the most strongly bound state that a separate search found, into which no path was calculated. Along the path alone it's 1.77 eV. Its own record lists a doubt.", "r²SCAN+rVV10": 2.3, "HSE06-D3(BJ)": 2.14, "rev-vdW-DF2": 1.84, "RPBE": 0.75, "ωB97M-V": 2.27}], "agreement": {"margin": 0.03, "all methods but RPBE": {"on_each_member's_sign": {"agree": 4, "disagree": 0}, "on_each_pair's_order": {"agree": 6, "disagree": 0}}, "all methods": {"on_each_member's_sign": {"agree": 4, "disagree": 0}, "on_each_pair's_order": {"agree": 5, "disagree": 1}}, "HSE06-D3(BJ) against r²SCAN+rVV10": {"on_each_member's_sign": {"agree": 4, "disagree": 0}, "on_each_pair's_order": {"agree": 6, "disagree": 0}, "mean_difference": -0.0875, "mean_absolute_difference_as_percent_of_the_mean_size": 3.8, "mean_absolute_difference_in_changes_between_members_as_percent_of_their_mean_size": 19.3}, "rev-vdW-DF2 against r²SCAN+rVV10": {"on_each_member's_sign": {"agree": 4, "disagree": 0}, "on_each_pair's_order": {"agree": 6, "disagree": 0}, "mean_difference": -0.375, "mean_absolute_difference_as_percent_of_the_mean_size": 15.6, "mean_absolute_difference_in_changes_between_members_as_percent_of_their_mean_size": 17.1}, "ωB97M-V against r²SCAN+rVV10": {"on_each_member's_sign": {"agree": 4, "disagree": 0}, "on_each_pair's_order": {"agree": 6, "disagree": 0}, "mean_difference": -0.0575, "mean_absolute_difference_as_percent_of_the_mean_size": 2.4, "mean_absolute_difference_in_changes_between_members_as_percent_of_their_mean_size": 7.3}, "RPBE against r²SCAN+rVV10": {"on_each_member's_sign": {"agree": 4, "disagree": 0}, "on_each_pair's_order": {"agree": 5, "disagree": 1}, "mean_difference": -1.12, "mean_absolute_difference_as_percent_of_the_mean_size": 46.6, "mean_absolute_difference_in_changes_between_members_as_percent_of_their_mean_size": 89.9}}}, {"quantity": "the saddle's energy from the gas, in eV", "methods_and_checks": ["A model of a step in thermal atomic layer etching. Materials and reagents are varied systematically, so this pair needn't be a known or workable etch. A star marks what is bound to the surface. Each gas is the one written molecule, though some would condense or form dimers, as those of Al and Ga do strongly. Plane-wave PAW DFT on slabs in the DFT code, with no zero-point terms. A learned potential proposed the structures, r²SCAN+rVV10 converged them, and any other method is a single point on those. This sort missed our check against the temperatures at which chlorosilanes begin to exchange Cl for F on fluoride powders, which tests only an order. Over 14 cases, the path's highest point over the free reagent in r²SCAN+rVV10 put 16 of 22 like pairs (73%) in the measured order, where the mark was 75% and chance gives 50%. No other reagent or sort of surface was tested. Si(CH₃)₄, which doesn't react, lay above SiCl₄ on 5 of the 5 fluorides that have both values, where the mark was 5 of 6. No single step's measured barrier was found. RPBE has no dispersion term, so can put a state that dispersion binds, as it does a large adsorbed molecule, far too high. The methods' agreement is therefore also counted without it. A search with twice the effort and another seed led DFT to a highest saddle or a product over 0.1 eV lower in 8 of 28 repeated cases (by up to 1.19 eV), and to another sort of outcome in 3. On bare oxides alone, it found a lower one in 4 of 7. "], "members": [{"member": "GaF₃(01-12) at its fivefold site", "note": "F* + Al(CH₃)₃ → CH₃* + AlF(CH₃)₂. Al goes to a terminal F that isn't bonded to that Ga atom. The path also pulls the metal atom from its site. The Al–F bond is already made at the path's start, and its forming may have a barrier. Its starting surface may be metastable. Its own record lists a doubt. ", "r²SCAN+rVV10": -0.11, "HSE06-D3(BJ)": -0.14, "rev-vdW-DF2": -0.12, "RPBE": 0.41, "ωB97M-V": -0.11}, {"member": "HfF₄(100)", "note": "No reliable value was found."}, {"member": "LaF₃(0001)", "note": "F* + Al(CH₃)₃ → CH₃* + AlF(CH₃)₂. Al goes to a bridging F that isn't bonded to that La atom. The Al–F bond is already made at the path's start, and its forming may have a barrier. In r²SCAN+rVV10 this path's own products lie 0.7 eV above the saddle. Once the gas had left, the ligand moved to another atom.", "r²SCAN+rVV10": 0.13, "HSE06-D3(BJ)": 0.11, "rev-vdW-DF2": 0.38, "RPBE": 1.45, "ωB97M-V": 0.17}, {"member": "MgF₂(110)", "note": "F* + Al(CH₃)₃ → CH₃* + AlF(CH₃)₂. Al goes to a bridging F that isn't bonded to that Mg atom. Its starting surface may be metastable. The path rises with no saddle."}, {"member": "ScF₃(100) at its fivefold site", "note": "F* + Al(CH₃)₃ → CH₃* + AlF(CH₃)₂. Al goes to a bridging F of the same Sc atom. In r²SCAN+rVV10 this path's own products lie 1.8 eV above the saddle. No path was converged up to one of its minima, so a higher saddle may lie there. In r²SCAN+rVV10 another proposed path, which wasn't followed, has a saddle 0.2 eV lower. Its starting surface may be metastable. Its path's highest saddle is another motion's."}, {"member": "ZnF₂(110)", "note": "F* + Al(CH₃)₃ → CH₃* + AlF(CH₃)₂. Al goes to a bridging F that isn't bonded to that Zn atom. The path also pulls the metal atom from its site. The Al–F bond is already made at the path's start, and its forming may have a barrier. The path starts with the metal atom's site already opened, whose barrier is unknown. In r²SCAN+rVV10 this path's own products lie 1.0 eV above the saddle. No path was converged up to one of its minima, so a higher saddle may lie there. Its own record lists a doubt.", "r²SCAN+rVV10": -0.9, "HSE06-D3(BJ)": -0.85, "rev-vdW-DF2": -0.79, "RPBE": -0.01, "ωB97M-V": -0.89}, {"member": "fluorinated bixbyite In₂O₃(111), with 3.4 F per nm²", "note": "F* + Al(CH₃)₃ → CH₃* + AlF(CH₃)₂. Al goes to a bridging F of the same In atom. The Al–F bond is already made at the path's start, and its forming may have a barrier. The barrier counts from a state in which one of the gas's ligands is also bonded to another metal atom than the reacting one, and so includes its release from there. In r²SCAN+rVV10 this path's own products lie 0.3 eV above the saddle. No path was converged up to one of its minima, so a higher saddle may lie there. Other bonds have also changed by the path's end. Another bond has changed by its saddle, so its barrier may be partly another reaction's. Its starting surface may be metastable. Other bonds changed too, so its value isn't this step's."}, {"member": "fluorinated monoclinic HfO₂(-111), with 18.3 F per nm²", "note": "F* + Al(CH₃)₃ → CH₃* + AlF(CH₃)₂. Al goes to a terminal F that isn't bonded to that Hf atom. The path also pulls the metal atom from its site. The Al–F bond is already made at the path's start, and its forming may have a barrier. In r²SCAN+rVV10 this path's own products lie 1.1 eV above the saddle. Its own record lists a doubt.", "r²SCAN+rVV10": 0.01, "HSE06-D3(BJ)": -0.1, "rev-vdW-DF2": 0.08, "RPBE": 0.78, "ωB97M-V": 0.08}, {"member": "fluorinated wurtzite ZnO(10-10), with 11.9 F per nm²", "note": "F* + Al(CH₃)₃ → CH₃* + AlF(CH₃)₂. Al goes to a bridging F of the same Zn atom. The Al–F bond is already made at the path's start, and its forming may have a barrier. In r²SCAN+rVV10 this path's own products lie 0.5 eV above the saddle. It's on the prepared surface, which can rebuild to a lower form. Its starting surface lies 0.2 eV above its lowest form. Before this step the metal atom has already moved 4.5 Å from its site. Its own record lists a doubt.", "r²SCAN+rVV10": -0.87, "HSE06-D3(BJ)": -0.89, "rev-vdW-DF2": -0.8, "RPBE": 0.06}, {"member": "fluorinated α-Al₂O₃(0001), with 10.2 F per nm²", "note": "F* + Al(CH₃)₃ → CH₃* + AlF(CH₃)₂. Al goes to a terminal F that isn't bonded to that Al atom. The Al–F bond is already made at the path's start, and its forming may have a barrier. In r²SCAN+rVV10 this path's own products lie 0.2 eV above the saddle. Once the gas had left, the ligand moved to another atom. Only a part of the step has a saddle."}, {"member": "fluorinated α-Al₂O₃(0001), with 15.3 F per nm²", "note": "F* + Al(CH₃)₃ → CH₃* + AlF(CH₃)₂. Al goes to a bridging F that isn't bonded to that Al atom. The path also pulls the metal atom from its site. In r²SCAN+rVV10 this path's own products lie 1.2 eV above the saddle. Other bonds have also changed by the path's end. Its path ends far above the lowest product."}, {"member": "fluorinated β-Ga₂O₃(010), with 11.6 F per nm²", "note": "F* + Al(CH₃)₃ → CH₃* + AlF(CH₃)₂. Al goes to a bridging F of the same Ga atom. It's on the prepared surface, which can rebuild to a lower form. No path was found."}, {"member": "α-AlF₃(01-12) at its fivefold site", "note": "No reliable value was found."}, {"member": "α-AlF₃(01-12) at its sixfold site", "note": "F* + Al(CH₃)₃ → CH₃* + AlF(CH₃)₂. Al goes to a terminal F that isn't bonded to that Al atom. Once the gas had left, the ligand moved to another atom. No saddle was found on its path, and the barrier is unknown."}, {"member": "α-AlF₃(01-12) with one added AlF₃ unit", "note": "F* + Al(CH₃)₃ → CH₃* + AlF(CH₃)₂. Al goes to a bridging F of the same Al atom. The barrier counts from a state in which one of the gas's ligands is also bonded to another metal atom than the reacting one, and so includes its release from there. In r²SCAN+rVV10 this path's own products lie 0.5 eV above the saddle. Its own record lists a doubt.", "r²SCAN+rVV10": -0.18, "HSE06-D3(BJ)": -0.17, "rev-vdW-DF2": -0.12, "RPBE": 0.5, "ωB97M-V": -0.18}, {"member": "β-ZrF₄(100)", "note": "F* + Al(CH₃)₃ → CH₃* + AlF(CH₃)₂. Al goes to a bridging F of the same Zr atom. In r²SCAN+rVV10 this path's own products lie 1.5 eV above the saddle. Its own record lists a doubt.", "r²SCAN+rVV10": -0.63, "HSE06-D3(BJ)": -0.51, "rev-vdW-DF2": -0.33, "RPBE": 0.91, "ωB97M-V": -0.6}, {"member": "β-ZrF₄(100) with one added ZrF₄ unit", "note": "F* + Al(CH₃)₃ → CH₃* + AlF(CH₃)₂. Al goes to a terminal F of the same Zr atom. The Al–F bond is already made at the path's start, and its forming may have a barrier. In r²SCAN+rVV10 this path's own products lie 1.1 eV above the saddle. Its own record lists a doubt. Its saddle is very loose, or another motion's.", "r²SCAN+rVV10": -0.84, "HSE06-D3(BJ)": -0.82, "rev-vdW-DF2": -0.64, "RPBE": 0.16, "ωB97M-V": -0.87}], "agreement": {"margin": 0.03, "all methods but RPBE": {"on_each_member's_sign": {"agree": 7, "disagree": 1}, "on_each_pair's_order": {"agree": 24, "disagree": 0, "too_close_to_tell": 4}}, "all methods": {"on_each_member's_sign": {"agree": 1, "disagree": 6, "too_close_to_tell": 1}, "on_each_pair's_order": {"agree": 21, "disagree": 5, "too_close_to_tell": 2}}, "HSE06-D3(BJ) against r²SCAN+rVV10": {"on_each_member's_sign": {"agree": 7, "disagree": 0, "too_close_to_tell": 1}, "on_each_pair's_order": {"agree": 24, "disagree": 0, "too_close_to_tell": 4}, "mean_difference": 0.0025, "mean_absolute_difference_as_percent_of_the_mean_size": 10.4, "mean_absolute_difference_in_changes_between_members_as_percent_of_their_mean_size": 15.2}, "rev-vdW-DF2 against r²SCAN+rVV10": {"on_each_member's_sign": {"agree": 7, "disagree": 0, "too_close_to_tell": 1}, "on_each_pair's_order": {"agree": 25, "disagree": 0, "too_close_to_tell": 3}, "mean_difference": 0.131, "mean_absolute_difference_as_percent_of_the_mean_size": 29.2, "mean_absolute_difference_in_changes_between_members_as_percent_of_their_mean_size": 24.9}, "ωB97M-V against r²SCAN+rVV10": {"on_each_member's_sign": {"agree": 6, "disagree": 0, "too_close_to_tell": 1}, "on_each_pair's_order": {"agree": 20, "disagree": 0, "too_close_to_tell": 1}, "mean_difference": 0.0171, "mean_absolute_difference_as_percent_of_the_mean_size": 6.4, "mean_absolute_difference_in_changes_between_members_as_percent_of_their_mean_size": 7.7}, "RPBE against r²SCAN+rVV10": {"on_each_member's_sign": {"agree": 1, "disagree": 5, "too_close_to_tell": 2}, "on_each_pair's_order": {"agree": 22, "disagree": 4, "too_close_to_tell": 2}, "mean_difference": 0.956, "mean_absolute_difference_as_percent_of_the_mean_size": 208.4, "mean_absolute_difference_in_changes_between_members_as_percent_of_their_mean_size": 77.7}}}, {"quantity": "the adsorption energy, in eV", "methods_and_checks": ["A model of a step in thermal atomic layer etching. Materials and reagents are varied systematically, so this pair needn't be a known or workable etch. A star marks what is bound to the surface. Each gas is the one written molecule, though some would condense or form dimers, as those of Al and Ga do strongly. Plane-wave PAW DFT on slabs in the DFT code, with no zero-point terms. A learned potential proposed the structures, r²SCAN+rVV10 converged them, and any other method is a single point on those. This sort missed our check against the temperatures at which chlorosilanes begin to exchange Cl for F on fluoride powders, which tests only an order. Over 14 cases, the path's highest point over the free reagent in r²SCAN+rVV10 put 16 of 22 like pairs (73%) in the measured order, where the mark was 75% and chance gives 50%. No other reagent or sort of surface was tested. Si(CH₃)₄, which doesn't react, lay above SiCl₄ on 5 of the 5 fluorides that have both values, where the mark was 5 of 6. No single step's measured barrier was found. RPBE has no dispersion term, so can put a state that dispersion binds, as it does a large adsorbed molecule, far too high. The methods' agreement is therefore also counted without it. A search with twice the effort and another seed led DFT to a highest saddle or a product over 0.1 eV lower in 8 of 28 repeated cases (by up to 1.19 eV), and to another sort of outcome in 3. On bare oxides alone, it found a lower one in 4 of 7. "], "members": [{"member": "GaF₃(01-12) at its fivefold site", "note": "F* + Al(CH₃)₃ → CH₃* + AlF(CH₃)₂. The gas is bound as an adduct, by its Al to the surface's F. A ligand has all but passed to the surface. Its starting surface may be metastable. Its own record lists a doubt.", "r²SCAN+rVV10": -2.71, "HSE06-D3(BJ)": -2.63, "rev-vdW-DF2": -2.44, "RPBE": -1.55, "ωB97M-V": -2.64}, {"member": "HfF₄(100)", "note": "F* + Al(CH₃)₃ → CH₃* + AlF(CH₃)₂. The gas is bound as an adduct, by its Al to the surface's F. Its own record lists a doubt.", "r²SCAN+rVV10": -1.48, "HSE06-D3(BJ)": -1.38, "rev-vdW-DF2": -1.13, "RPBE": -0.14, "ωB97M-V": -1.44}, {"member": "LaF₃(0001)", "note": "F* + Al(CH₃)₃ → CH₃* + AlF(CH₃)₂. The gas is bound as an adduct, by its Al to the surface's F. Once the gas had left, the ligand moved to another atom.", "r²SCAN+rVV10": -1.54, "HSE06-D3(BJ)": -1.57, "rev-vdW-DF2": -1.21, "RPBE": -0.11, "ωB97M-V": -1.53}, {"member": "MgF₂(110)", "note": "F* + Al(CH₃)₃ → CH₃* + AlF(CH₃)₂. The gas is bound as an adduct, by its Al to the surface's F. Its starting surface may be metastable. Its own record lists a doubt.", "r²SCAN+rVV10": -1.48, "HSE06-D3(BJ)": -1.42, "rev-vdW-DF2": -1.12, "RPBE": 0.01, "ωB97M-V": -1.41}, {"member": "ScF₃(100) at its fivefold site", "note": "F* + Al(CH₃)₃ → CH₃* + AlF(CH₃)₂. The gas is bound as an adduct, by its Al to the surface's F. Its starting surface lies 0.1 eV above its lowest form. Its starting surface may be metastable. Its own record lists a doubt.", "r²SCAN+rVV10": -1.94, "HSE06-D3(BJ)": -1.79, "rev-vdW-DF2": -1.49, "RPBE": -0.39, "ωB97M-V": -1.88}, {"member": "ZnF₂(110)", "note": "F* + Al(CH₃)₃ → CH₃* + AlF(CH₃)₂. The gas is bound as an adduct, by its Al to the surface's F. Its own record lists a doubt.", "r²SCAN+rVV10": -1.97, "HSE06-D3(BJ)": -1.77, "rev-vdW-DF2": -1.57, "RPBE": -0.37, "ωB97M-V": -1.85}, {"member": "fluorinated bixbyite In₂O₃(111), with 3.4 F per nm²", "note": "F* + Al(CH₃)₃ → CH₃* + AlF(CH₃)₂. The gas is bound as an adduct, by its Al to the surface's O. Its starting surface may be metastable. Its own record lists a doubt.", "r²SCAN+rVV10": -2.01, "HSE06-D3(BJ)": -2.03, "rev-vdW-DF2": -1.56, "RPBE": -0.3, "ωB97M-V": -2.0}, {"member": "fluorinated monoclinic HfO₂(-111), with 18.3 F per nm²", "note": "F* + Al(CH₃)₃ → CH₃* + AlF(CH₃)₂. The gas is bound as an adduct, by its Al to the surface's F. Its own record lists a doubt.", "r²SCAN+rVV10": -0.83, "HSE06-D3(BJ)": -0.91, "rev-vdW-DF2": -0.64, "RPBE": 0.06, "ωB97M-V": -0.82}, {"member": "fluorinated wurtzite ZnO(10-10), with 11.9 F per nm²", "note": "F* + Al(CH₃)₃ → CH₃* + AlF(CH₃)₂. The gas is bound as an adduct, by its Al to the surface's F. It's on the prepared surface, which can rebuild to a lower form. Its starting surface lies 0.2 eV above its lowest form. Before this step the metal atom has already moved 4.5 Å from its site. Its own record lists a doubt.", "r²SCAN+rVV10": -1.89, "HSE06-D3(BJ)": -1.93, "rev-vdW-DF2": -1.7, "RPBE": -0.95}, {"member": "fluorinated α-Al₂O₃(0001), with 10.2 F per nm²", "note": "F* + Al(CH₃)₃ → CH₃* + AlF(CH₃)₂. The gas is bound as an adduct, by its Al to the surface's F. Once the gas had left, the ligand moved to another atom. Its own record lists a doubt.", "r²SCAN+rVV10": -1.4, "HSE06-D3(BJ)": -1.39, "rev-vdW-DF2": -1.14, "RPBE": -0.27, "ωB97M-V": -1.35}, {"member": "fluorinated α-Al₂O₃(0001), with 15.3 F per nm²", "note": "F* + Al(CH₃)₃ → CH₃* + AlF(CH₃)₂. Its own record lists a doubt.", "r²SCAN+rVV10": -0.45, "HSE06-D3(BJ)": -0.53, "rev-vdW-DF2": -0.38, "RPBE": 0.26, "ωB97M-V": -0.48}, {"member": "fluorinated β-Ga₂O₃(010), with 11.6 F per nm²", "note": "F* + Al(CH₃)₃ → CH₃* + AlF(CH₃)₂. The gas is bound as an adduct, by its Al to the surface's F. A ligand has all but passed to the surface. It's on the prepared surface, which can rebuild to a lower form. Its own record lists a doubt.", "HSE06-D3(BJ)": -2.04, "rev-vdW-DF2": -1.87, "RPBE": -0.84, "ωB97M-V": -2.09}, {"member": "α-AlF₃(01-12) at its fivefold site", "note": "F* + Al(CH₃)₃ → CH₃* + AlF(CH₃)₂. The gas is bound as an adduct, by its Al to the surface's F. Its starting surface may be metastable. Its own record lists a doubt.", "r²SCAN+rVV10": -2.15, "HSE06-D3(BJ)": -2.04, "rev-vdW-DF2": -1.83, "RPBE": -0.82}, {"member": "α-AlF₃(01-12) at its sixfold site", "note": "F* + Al(CH₃)₃ → CH₃* + AlF(CH₃)₂. The gas is bound as an adduct, by its Al to the surface's F. Once the gas had left, the ligand moved to another atom.", "r²SCAN+rVV10": -1.88, "HSE06-D3(BJ)": -1.77, "rev-vdW-DF2": -1.56, "RPBE": -0.53, "ωB97M-V": -1.81}, {"member": "α-AlF₃(01-12) with one added AlF₃ unit", "note": "F* + Al(CH₃)₃ → CH₃* + AlF(CH₃)₂. The gas is bound as an adduct, by its Al to the surface's F. Its own record lists a doubt.", "r²SCAN+rVV10": -1.94, "HSE06-D3(BJ)": -1.82, "rev-vdW-DF2": -1.6, "RPBE": -0.54, "ωB97M-V": -1.86}, {"member": "β-ZrF₄(100)", "note": "F* + Al(CH₃)₃ → CH₃* + AlF(CH₃)₂. The gas is bound as an adduct, by its Al to the surface's F. Its own record lists a doubt.", "r²SCAN+rVV10": -1.36, "HSE06-D3(BJ)": -1.29, "rev-vdW-DF2": -1.03, "RPBE": -0.07, "ωB97M-V": -1.3}, {"member": "β-ZrF₄(100) with one added ZrF₄ unit", "note": "F* + Al(CH₃)₃ → CH₃* + AlF(CH₃)₂. The gas is bound as an adduct, by its Al to the surface's F. Its own record lists a doubt.", "r²SCAN+rVV10": -1.47, "HSE06-D3(BJ)": -1.42, "rev-vdW-DF2": -1.18, "RPBE": -0.31, "ωB97M-V": -1.43}]}, {"quantity": "the reaction energy, in eV", "methods_and_checks": ["A model of a step in thermal atomic layer etching. Materials and reagents are varied systematically, so this pair needn't be a known or workable etch. A star marks what is bound to the surface. Each gas is the one written molecule, though some would condense or form dimers, as those of Al and Ga do strongly. Plane-wave PAW DFT on slabs in the DFT code, with no zero-point terms. A learned potential proposed the structures, r²SCAN+rVV10 converged them, and any other method is a single point on those. This sort missed our check against the temperatures at which chlorosilanes begin to exchange Cl for F on fluoride powders, which tests only an order. Over 14 cases, the path's highest point over the free reagent in r²SCAN+rVV10 put 16 of 22 like pairs (73%) in the measured order, where the mark was 75% and chance gives 50%. No other reagent or sort of surface was tested. Si(CH₃)₄, which doesn't react, lay above SiCl₄ on 5 of the 5 fluorides that have both values, where the mark was 5 of 6. No single step's measured barrier was found. RPBE has no dispersion term, so can put a state that dispersion binds, as it does a large adsorbed molecule, far too high. The methods' agreement is therefore also counted without it. A search with twice the effort and another seed led DFT to a highest saddle or a product over 0.1 eV lower in 8 of 28 repeated cases (by up to 1.19 eV), and to another sort of outcome in 3. On bare oxides alone, it found a lower one in 4 of 7. "], "members": [{"member": "GaF₃(01-12) at its fivefold site", "note": "F* + Al(CH₃)₃ → CH₃* + AlF(CH₃)₂. Its starting surface may be metastable. The surface after is in the lowest form that was found with the ligand on that atom, and not the path's own. In that form, a ligand is mainly bonded to a neighbouring Ga atom. In the search for that form, the learned potential met a form 2.10 eV below the given one, in which a ligand broke up or bonded to another atom than a metal's, and which DFT didn't calculate (DFT met a form 0.50 eV lower in which a ligand was no longer bonded to the reacting atom). r²SCAN+rVV10 chose that product, and in RPBE the path's own is lower. Its own record lists a doubt.", "r²SCAN+rVV10": -0.53, "rev-vdW-DF2": -0.56, "RPBE": 0.04, "HSE06-D3(BJ)": -0.5, "ωB97M-V": -0.56}, {"member": "HfF₄(100)", "note": "F* + Al(CH₃)₃ → CH₃* + AlF(CH₃)₂. The forms with several ligands are from one search alone. The surface after is in the lowest form that was found with the ligand on that atom, and not the path's own. With 2 CH₃, a form with a ligand on a neighbouring atom may lie lower. Its own record lists a doubt.", "r²SCAN+rVV10": 0.46, "rev-vdW-DF2": 0.45, "RPBE": 0.64, "HSE06-D3(BJ)": 0.44, "ωB97M-V": 0.4}, {"member": "LaF₃(0001)", "note": "F* + Al(CH₃)₃ → CH₃* + AlF(CH₃)₂. Once the gas had left, the ligand moved to another atom.", "r²SCAN+rVV10": 0.83, "HSE06-D3(BJ)": 0.8, "rev-vdW-DF2": 0.8, "RPBE": 0.96, "ωB97M-V": 0.8}, {"member": "MgF₂(110)", "note": "F* + Al(CH₃)₃ → CH₃* + AlF(CH₃)₂. The forms with several ligands are from one search alone. Its starting surface may be metastable. The surface after is in the lowest form that was found with the ligand on that atom, and not the path's own. With 2 CH₃, a form with a ligand on a neighbouring atom may lie lower. Its own record lists a doubt. ", "r²SCAN+rVV10": 1.47, "rev-vdW-DF2": 1.46, "RPBE": 1.7, "HSE06-D3(BJ)": 1.48, "ωB97M-V": 1.42}, {"member": "ScF₃(100) at its fivefold site", "note": "F* + Al(CH₃)₃ → CH₃* + AlF(CH₃)₂. Its starting surface may be metastable. The surfaces before and after are each in the lowest form that was found with the ligand on that atom, and not the path's own. With 2 CH₃, a form with a ligand on a neighbouring atom may lie lower. r²SCAN+rVV10 chose those forms, and in RPBE the path's own starting surface is lower. Its own record lists a doubt.", "r²SCAN+rVV10": 0.55, "rev-vdW-DF2": 0.52, "RPBE": 0.62, "HSE06-D3(BJ)": 0.53, "ωB97M-V": 0.56}, {"member": "ZnF₂(110)", "note": "F* + Al(CH₃)₃ → CH₃* + AlF(CH₃)₂. The surface after is in the lowest form that was found with the ligand on that atom, and not the path's own. In that form, a ligand is mainly bonded to a neighbouring Zn atom. Its own record lists a doubt.", "r²SCAN+rVV10": -0.39, "rev-vdW-DF2": -0.54, "RPBE": -0.4, "HSE06-D3(BJ)": -0.39, "ωB97M-V": -0.35}, {"member": "fluorinated bixbyite In₂O₃(111), with 3.4 F per nm²", "note": "F* + Al(CH₃)₃ → CH₃* + AlF(CH₃)₂. Its starting surface may be metastable. Other bonds changed too, so its value isn't this step's."}, {"member": "fluorinated monoclinic HfO₂(-111), with 18.3 F per nm²", "note": "F* + Al(CH₃)₃ → CH₃* + AlF(CH₃)₂. The forms with several ligands are from one search alone. The surface after is in the lowest form that was found with the ligand on that atom, and not the path's own. r²SCAN+rVV10 chose that product, and in RPBE the path's own is lower. Its own record lists a doubt.", "r²SCAN+rVV10": 0.66, "rev-vdW-DF2": 0.58, "RPBE": 0.78, "HSE06-D3(BJ)": 0.5, "ωB97M-V": 0.66}, {"member": "fluorinated wurtzite ZnO(10-10), with 11.9 F per nm²", "note": "F* + Al(CH₃)₃ → CH₃* + AlF(CH₃)₂. It's on the prepared surface, which can rebuild to a lower form. Before this step the metal atom has already moved 4.5 Å from its site. The surfaces before and after are each in the lowest form that was found with the ligand on that atom, and not the path's own. In that form the metal atom has moved by 5.8 Å, and the value includes that. In that form, 1 of the surface's own O has changed site. That state's energy includes this, on which the methods can differ much. Its own record lists a doubt.", "r²SCAN+rVV10": -0.39, "rev-vdW-DF2": -0.39, "RPBE": -0.32, "HSE06-D3(BJ)": -0.46}, {"member": "fluorinated α-Al₂O₃(0001), with 10.2 F per nm²", "note": "F* + Al(CH₃)₃ → CH₃* + AlF(CH₃)₂. Once the gas had left, the ligand moved to another atom. A first search with the ligand held on the reacting atom put it 2.0 eV higher in r²SCAN+rVV10. Its own record lists a doubt.", "r²SCAN+rVV10": -0.39, "HSE06-D3(BJ)": -0.43, "rev-vdW-DF2": -0.44, "RPBE": -0.34, "ωB97M-V": -0.43}, {"member": "fluorinated α-Al₂O₃(0001), with 15.3 F per nm²", "note": "F* + Al(CH₃)₃ → CH₃* + AlF(CH₃)₂. The forms with several ligands are from one search alone. The surface after is in the lowest form that was found with the ligand on that atom, and not the path's own. Its own record lists a doubt.", "r²SCAN+rVV10": 1.13, "rev-vdW-DF2": 1.04, "RPBE": 1.29, "HSE06-D3(BJ)": 1.02, "ωB97M-V": 1.06}, {"member": "fluorinated β-Ga₂O₃(010), with 11.6 F per nm²", "note": "No reliable value was found."}, {"member": "α-AlF₃(01-12) at its fivefold site", "note": "F* + Al(CH₃)₃ → CH₃* + AlF(CH₃)₂. Its starting surface may be metastable. Other bonds changed too, so its value isn't this step's."}, {"member": "α-AlF₃(01-12) at its sixfold site", "note": "F* + Al(CH₃)₃ → CH₃* + AlF(CH₃)₂. Once the gas had left, the ligand moved to another atom. A first search with the ligand held on the reacting atom put it 0.3 eV higher in r²SCAN+rVV10.", "r²SCAN+rVV10": 0.76, "HSE06-D3(BJ)": 0.76, "rev-vdW-DF2": 0.67, "RPBE": 0.85, "ωB97M-V": 0.71}, {"member": "α-AlF₃(01-12) with one added AlF₃ unit", "note": "F* + Al(CH₃)₃ → CH₃* + AlF(CH₃)₂. Its own record lists a doubt.", "r²SCAN+rVV10": 0.34, "HSE06-D3(BJ)": 0.21, "rev-vdW-DF2": 0.11, "RPBE": -0.06, "ωB97M-V": 0.26}, {"member": "β-ZrF₄(100)", "note": "F* + Al(CH₃)₃ → CH₃* + AlF(CH₃)₂. The forms with several ligands are from one search alone. The surface after is in the lowest form that was found with the ligand on that atom, and not the path's own. With 2 CH₃, a form with a ligand on a neighbouring atom may lie lower. Its own record lists a doubt.", "r²SCAN+rVV10": 0.45, "rev-vdW-DF2": 0.44, "RPBE": 0.6, "HSE06-D3(BJ)": 0.44, "ωB97M-V": 0.41}, {"member": "β-ZrF₄(100) with one added ZrF₄ unit", "note": "F* + Al(CH₃)₃ → CH₃* + AlF(CH₃)₂. The forms with several ligands are from one search alone. The surface after is in the lowest form that was found with the ligand on that atom, and not the path's own. With 2 CH₃, a form with a ligand on a neighbouring atom may lie lower. r²SCAN+rVV10 chose that product, and in rev-vdW-DF2, RPBE and HSE06-D3(BJ) the path's own is lower. Its own record lists a doubt.", "r²SCAN+rVV10": 0.25, "rev-vdW-DF2": 0.4, "RPBE": 0.93, "HSE06-D3(BJ)": 0.41, "ωB97M-V": 0.23}], "agreement": {"margin": 0.03, "all methods but RPBE": {"on_each_member's_sign": {"agree": 14, "disagree": 0}, "on_each_pair's_order": {"agree": 82, "disagree": 3, "too_close_to_tell": 6}}, "all methods": {"on_each_member's_sign": {"agree": 12, "disagree": 2}, "on_each_pair's_order": {"agree": 73, "disagree": 12, "too_close_to_tell": 6}}, "rev-vdW-DF2 against r²SCAN+rVV10": {"on_each_member's_sign": {"agree": 14, "disagree": 0}, "on_each_pair's_order": {"agree": 85, "disagree": 1, "too_close_to_tell": 5}, "mean_difference": -0.0471, "mean_absolute_difference_as_percent_of_the_mean_size": 11.2, "mean_absolute_difference_in_changes_between_members_as_percent_of_their_mean_size": 12.8}, "HSE06-D3(BJ) against r²SCAN+rVV10": {"on_each_member's_sign": {"agree": 14, "disagree": 0}, "on_each_pair's_order": {"agree": 83, "disagree": 1, "too_close_to_tell": 7}, "mean_difference": -0.0279, "mean_absolute_difference_as_percent_of_the_mean_size": 9.2, "mean_absolute_difference_in_changes_between_members_as_percent_of_their_mean_size": 12.0}, "ωB97M-V against r²SCAN+rVV10": {"on_each_member's_sign": {"agree": 13, "disagree": 0}, "on_each_pair's_order": {"agree": 75, "disagree": 0, "too_close_to_tell": 3}, "mean_difference": -0.0323, "mean_absolute_difference_as_percent_of_the_mean_size": 6.3, "mean_absolute_difference_in_changes_between_members_as_percent_of_their_mean_size": 5.6}, "RPBE against r²SCAN+rVV10": {"on_each_member's_sign": {"agree": 12, "disagree": 2}, "on_each_pair's_order": {"agree": 74, "disagree": 10, "too_close_to_tell": 7}, "mean_difference": 0.149, "mean_absolute_difference_as_percent_of_the_mean_size": 33.8, "mean_absolute_difference_in_changes_between_members_as_percent_of_their_mean_size": 36.4}}}]}